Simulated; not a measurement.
{"formula": "YGaS3", "space_group": "Ama2", "property": "point defect", "of": {"defect": "interstitial S"}, "method": {"name": "HSE06 supercell at one k-point, with the atoms held where r²SCAN+rVV10 left them after a search in PBEsol, and corrected for its size", "program": "VASP 6.6.1, with our DFT code for the band gap and the permittivities, and pydefect 0.10.1 for the correction"}, "notes": ["Charges from 0 to −2 were calculated, in a supercell of 50 atoms whose images lie 10.0 Å apart. There, at one mean-value k-point, away from Γ, VASP relaxed nine defect structures with PBEsol, and then, with r²SCAN+rVV10, the best at each charge that the defect held. A relaxation stops, often at its first step in the second functional, once it is predicted to gain under 4 meV more in the first or 8 meV in the second, and that gain is counted. One that runs out of steps may have up to 50 meV left. The size correction (after Kumagai and Oba) uses a static permittivity of 5.8 to 11.4 by axis.", "Only its likeliest places were calculated, so a lower one may have been missed. Only the nearest neighbours are listed, so longer bonds may be left out.", "The remaining notes are on the crystal's structure and ground state.", "The gap in r²SCAN+rVV10 is typically 20 to 30% too narrow, by our tests."], "caution": "Some of these results are doubtful; see the notes after them.", "structure": {"cell": {"a": 3.861, "b": 20.722, "c": 6.328}, "sites": [["Y", "4b", 0.25, 0.1698, 0], ["Ga", "4b", 0.25, 0.3834, 0.0646], ["S", "4b", 0.25, 0.0713, 0.7063], ["S", "4b", 0.25, 0.2822, 0.2301], ["S", "4b", 0.25, 0.39, 0.7133]], "relaxed_in": "r²SCAN+rVV10", "starting_structure": "a calculated one from the Alexandria database"}, "values": {"host_band_gap_eV": 2.85, "stable_charges": [0, -2], "further_charges_may_be_stable": true, "transition_levels": [{"charges": "0/-2", "above_valence_band_eV": 2.15, "below_conduction_band_eV": 0.7}]}, "ground_state": {"method": "r²SCAN+rVV10", "program": "our DFT code", "energy_above_hull_meV_per_atom": 63, "magnetic_order": "none"}, "notes_on_the_results": {"notes": ["VASP then ran HSE06 on four of the defect's structures and on the perfect cell, with the atoms held. Those are the states that were stable in r²SCAN or might become so, and the hybrid hasn't tested any other charge. The valence-band top is the perfect cell's highest level, moved by r²SCAN's step from its k-point to the true top, and the gap of 2.8 eV is HSE06's by our DFT code.", "As the Fermi level rises through the gap, the defect's charge goes from 0 to −2. (0/−2) lies 2.15 eV above the valence-band top and 0.70 eV below the conduction-band bottom. It takes more than one electron at once (negative U), and there the charge −1 lies 0.58 eV higher. No positive state was found to be stable in the gap.", "Counting from the valence-band top, the study from r²SCAN+rVV10's energies, in the same gap, has (0/−2) at 2.02 eV.", "At a charge of −2, it has 1 Ga at 2.26 Å and 3 Y at 2.73 Å, and one S atom has moved 1.2 Å away from it. At a charge of 0, it has 1 S at 2.06 Å, and one S atom has moved 1.0 Å away from it.", "No run was made at a positive charge, since the search stops where PBEsol shows no level of the defect's own for more holes, so such a state isn't ruled out.", "HSE06 often makes so wide a gap too narrow, by a few tenths of an eV or, in the widest, by over 2 eV, so levels may lie further from one edge or both than is given, and one just inside the true gap may be missed."], "on_the_method": {"known_error": "This sort of defect wasn't checked systematically, but donors' levels deeper than 0.1 eV were 0.3 eV from measured ones on average, and anion vacancies' 0.5 eV."}}, "run_times": {"this_property": ["Our DFT code, r²SCAN single point, 2 runs (10 atoms): 8 s (36 k-points) and 15 s (144 k-points) on 4 vCPUs (AMD EPYC).", "Our DFT code, r²SCAN single point with band energies, 2 runs (10 atoms, 36 k-points): 12 s (bands at 9 k-points) and 25 s (bands at 61 k-points) on 4 vCPUs (AMD EPYC).", "Our DFT code, HSE06 single point with band energies (10 atoms, 36 k-points, bands at 1 k-point): 29 s on 16 vCPUs (AMD EPYC).", "Our DFT code, r²SCAN single point with band energies (10 atoms, 72 k-points, bands at 4 k-points): 17 s on 4 vCPUs (Intel Xeon).", "Our DFT code, r²SCAN DFPT Γ-point phonons, permittivity and Born charges with their ground state (10 atoms, 60 k-points, further k-points of its own for the field's response): 22 s on 16 vCPUs (AMD EPYC).", "pydefect, finite-size charge corrections, 16 runs: 2 s each on 4 vCPUs (AMD EPYC), summing to 32 s.", "Its runs, timed or not, include those on the perfect crystal, and the semilocal search for the defect's structures."]}}